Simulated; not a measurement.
{"formula": "NH4Zn(NH3)PO4", "space_group": "P2_1/c", "property": "orbital make-up of the electronic states", "method": {"name": "r²SCAN+rVV10, with Löwdin's projections of the states", "program": "our DFT code", "known_error": "In our tests on 61 crystals, our DFT code and VASP agreed within 0.05 eV on a centre and 1 point on a share nine times in ten, but another choice of orbitals often changes a share by 10 to 60% of itself, and typically moves a centre by 0.1 eV, or by 0.3 for an early metal's d and 0.7 for a metal's p."}, "notes": ["Our DFT code projects the states on free atoms' orbitals, made orthogonal by Löwdin's method, and our own script averages over energy, so counts and shares are approximate.", "A shell's centre is the mean energy of the middle 80% of its filled states, over all its element's atoms, and its marks are the means around their 10% and 90% points. Its count includes its share of the bonds, so a formally empty shell has one too.", "What a shell has below the lowest energy that is counted, as in the 2s bands of N, O and F, is left out, so its count can be short.", "In our tests against measurement (in arXiv:1505.05245 and arXiv:2007.11150), r²SCAN put the d states of Zn and Cd 1.6 to 3.2 eV too high.", "Energies are from the valence-band top, and states are counted down to −12 eV, or −17 for Zn 3d. A shell may have gaps between its marks, so its centre is a mean and needn't be a level. Weight in a distant band can pull a mark far out, and the centre too.", "The shares of the highest filled and the lowest empty state are means over any states that are degenerate with them. Those within 0.3 eV can differ, since a flatter band nearby can outweigh that state.", "The remaining notes are on the crystal's structure and ground state.", "The gap in r²SCAN+rVV10 is typically 20 to 30% too narrow, by our tests."], "caution": "Some of these results are doubtful; see the notes after them.", "structure": {"cell": {"a": 5.129, "b": 6.155, "c": 16.262, "beta": 90.86}, "sites": [["Zn", "4e", 0.1922, 0.2243, 0.445], ["P", "4e", 0.3126, 0.0271, 0.6154], ["O", "4e", 0.1729, 0.6842, 0.0884], ["O", "4e", 0.2159, 0.2242, 0.5638], ["O", "4e", 0.2597, 0.0796, 0.7065], ["O", "4e", 0.3921, 0.0008, 0.3941], ["N", "4e", 0.2242, 0.531, 0.7227], ["N", "4e", 0.2709, 0.5207, 0.3995], ["H", "4e", 0.059, 0.5587, 0.7577], ["H", "4e", 0.1289, 0.6324, 0.4125], ["H", "4e", 0.2121, 0.6212, 0.6689], ["H", "4e", 0.2347, 0.1352, 0.2108], ["H", "4e", 0.2819, 0.5134, 0.3369], ["H", "4e", 0.3903, 0.572, 0.7556], ["H", "4e", 0.4423, 0.5876, 0.42]], "relaxed_in": "r²SCAN+rVV10", "starting_structure": "a measured one from the Crystallography Open Database"}, "values": {"filled_shells": {"Zn 3d": {"electrons_per_atom": 9.9, "centre_eV": -3.83, "lower_mark_eV": -5.4, "upper_mark_eV": -1.7}, "P 3p": {"electrons_per_atom": 1.1, "centre_eV": -4.65, "lower_mark_eV": -6.3, "upper_mark_eV": -2.3}, "O 2p": {"electrons_per_atom": 5.1, "centre_eV": -2.47, "lower_mark_eV": -6.3, "upper_mark_eV": -0.2}, "N 2p": {"electrons_per_atom": 4.3, "centre_eV": -5.98, "lower_mark_eV": -7.4, "upper_mark_eV": -1.9}, "H 1s": {"electrons_per_atom": 0.5, "centre_eV": -6.8, "lower_mark_eV": -7.6, "upper_mark_eV": -5.5}}, "shares_within_0.3_eV_of_the_valence_band_top_percent": {"O 2p": 87, "Zn 3d": 8, "N 2p": 4, "the rest": 1}, "shares_within_0.3_eV_of_the_conduction_band_bottom_percent": {"H 1s": 27, "O 2p": 3, "N 2p": 1, "the rest": 69}, "shares_of_the_highest_filled_state_percent": {"O 2p": 88, "Zn 3d": 10, "N 2p": 1, "the rest": 1}, "shares_of_the_lowest_empty_state_percent": {"H 1s": 28, "O 2p": 1, "the rest": 70}}, "ground_state": {"method": "r²SCAN+rVV10", "program": "our DFT code", "energy_above_hull_meV_per_atom": 0, "magnetic_order": "none"}, "notes_on_the_results": {"notes": ["The rest of the states lies in shells that aren't named, such as most elements' outer s, or in no orbital, as between the atoms. At the conduction-band bottom it is so large that the named shells are a poor description. Most metals' empty p shells aren't projected on, so their neighbours' counts and shares take in part of that weight."]}, "run_times": {"this_property": ["Our DFT code, r²SCAN+rVV10 single point with density of states (60 atoms, 60 k-points, 396-point k-mesh for the density of states): 95 s on 16 vCPUs (AMD EPYC)."]}}